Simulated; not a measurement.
{"material": "amorphous Fe₅₀Co₃₈B₁₂", "nominal_atomic_percent": {"B": 12.0, "Co": 38.0, "Fe": 50.0}, "how_its_cells_were_made": "The learned potential PET-OMat-S 1.0 cooled 4 melts of about 100 atoms (starting temperature 2600 to 2800 K) at 72 to 77 K/ps, with its pressure corrected to DFT's, to 45% of their starting temperature, and then to 300 K in a few ps. VASP, in r²SCAN at one k-point, with collinear spin from a ferromagnetic start, then relaxed each glass's atoms and volume at 0 K. So fast a quench leaves more disorder than a real glass has, and the composition may really crystallise or unmix.", "cell": "Number 1 of 4. One cell's values scatter about the glass's.", "atoms_in_the_cell": {"B": 12, "Co": 38, "Fe": 50}, "structure": {"method": "A learned potential's quench, relaxed in r²SCAN by VASP.", "cubic_cell_side_angstrom": 10.264, "positions_angstrom": {"B": [[2.47, 5.16, 0.98], [9.36, 1.51, 0.05], [4.45, 6.3, 4.03], [10.22, 10.0, 2.07], [2.8, 8.18, 2.13], [6.51, 3.99, 1.13], [4.64, 9.44, 8.95], [4.87, 9.4, 5.33], [2.08, 1.87, 9.31], [6.38, 9.44, 9.17], [4.53, 4.0, 8.91], [10.0, 6.85, 8.24]], "Co": [[8.52, 7.78, 4.45], [0.31, 6.85, 4.49], [5.84, 6.2, 0.92], [8.17, 9.01, 8.25], [0.97, 1.0, 0.56], [3.16, 10.18, 2.0], [9.44, 5.76, 2.64], [9.49, 8.14, 2.25], [5.52, 7.64, 9.43], [7.68, 6.81, 8.65], [8.09, 5.43, 0.84], [5.71, 8.8, 7.23], [6.19, 1.96, 1.83], [1.14, 1.05, 3.03], [5.61, 3.36, 7.22], [9.5, 2.11, 4.27], [1.75, 2.63, 7.22], [2.53, 6.53, 4.56], [9.33, 9.68, 0.24], [7.39, 6.96, 2.5], [8.8, 1.21, 1.99], [8.47, 0.93, 6.27], [1.49, 4.78, 5.69], [3.96, 5.81, 9.76], [3.54, 4.35, 3.82], [3.75, 1.86, 0.45], [3.66, 6.31, 2.18], [9.69, 4.38, 4.53], [5.67, 2.97, 4.3], [5.34, 6.11, 7.71], [8.19, 3.12, 0.35], [5.84, 2.53, 9.74], [3.62, 2.89, 5.74], [5.24, 8.31, 1.97], [7.11, 7.13, 6.31], [7.41, 4.9, 7.05], [0.6, 8.7, 8.72], [9.82, 3.19, 6.67]], "Fe": [[3.04, 0.54, 4.71], [7.4, 8.27, 0.44], [7.44, 0.74, 10.13], [0.61, 0.8, 5.68], [0.4, 4.83, 0.52], [7.4, 9.54, 2.51], [0.2, 2.86, 9.28], [3.8, 10.12, 7.09], [9.41, 5.96, 6.44], [1.42, 6.91, 6.9], [9.59, 7.16, 0.05], [4.39, 4.08, 1.11], [6.48, 0.85, 7.9], [7.61, 3.11, 5.6], [5.46, 1.15, 5.81], [3.73, 8.43, 3.87], [3.92, 2.04, 8.22], [1.55, 2.83, 4.42], [10.02, 3.21, 2.17], [9.76, 8.78, 6.44], [3.83, 2.11, 2.97], [1.67, 6.54, 9.53], [7.14, 9.51, 5.42], [6.43, 4.75, 9.37], [9.35, 9.96, 4.07], [7.93, 2.73, 8.24], [1.29, 6.81, 1.86], [6.01, 7.67, 4.22], [2.01, 3.0, 1.56], [1.61, 0.35, 7.79], [1.27, 8.89, 0.84], [1.32, 8.95, 3.48], [3.49, 8.08, 0.26], [5.27, 0.1, 3.47], [5.79, 5.0, 2.94], [1.4, 4.88, 3.06], [9.54, 0.7, 8.32], [7.78, 3.55, 2.89], [7.34, 1.27, 3.99], [2.52, 3.89, 9.5], [0.85, 4.87, 8.02], [2.9, 10.2, 9.66], [2.03, 8.89, 5.85], [5.27, 10.23, 0.63], [8.97, 4.89, 8.88], [4.23, 7.37, 6.0], [3.33, 7.87, 8.14], [3.31, 4.9, 7.29], [7.59, 5.49, 4.55], [5.3, 5.09, 5.51]]}}, "density": {"method": "The volume that VASP's r²SCAN gave after the learned potential's quench.", "known_error": "Against 31 measured amorphous metals it was 3% high on average, and its root-mean-square error in a change was 9%.", "g_per_cm3": 7.93}}